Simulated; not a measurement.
{"material": "amorphous SiO₂/largely crystalline HfO₂ with an oxide layer of 75% B and 25% Ba", "family": "dipole layers between amorphous silica and largely crystalline hafnia", "design": {"dopant": "B", "codopant": "Ba", "share": 25}, "added_cations_1e14_per_cm2": {"B": 5.44, "Ba": 1.81}, "method": "Learned potentials made this structure. NEP89 quenched the two films, and PET-MAD relaxed them, and then, with every mass set to 25 u, melted the middle of the stack at 5000 K, held it at 3200 K for 4.5 ps, cooled it to 1400 K in 9 ps and then to 100 K, and relaxed it. r²SCAN at 500 eV (PAW, Γ point, dipole correction) then relaxed it for up to 12 steps, towards 0.12 eV/Å. Atoms tagged 0 stayed where the potentials put them, and those tagged 2 moved as one body. The undoped stacks' and crystalline oxides' values were calculated beforehand in the DFT code, with the same PAW files. A threshold shift is the vacuum step of a blank, which is the same stack with a layer of HfO₂, less this stack's.", "check_against_measurements": "This method missed its check: for six elements, differences between mean shifts were 0.32 V off, where 0.25 was allowed and predicting no change gives 0.44. That supports a large change's direction, and not its size. The other quantities are unchecked. No measured shift was compared for B. No measured shift was compared for Ba.", "limits": "There is no silicon channel, gate metal or fixed charge, and the layer was put at the interface by hand. The potentials have no explicit long-range electrostatics. PET-MAD's energies favour large dipoles more than r²SCAN's do, so it probably exaggerates differences between layers. The slab's free faces can set its gap. The melt's height is fixed by an assumed volume for each oxide, which the added thickness mostly repeats.", "note": "This is one small glass. Its step scatters from glass to glass by 0.6 to 1.2 V, depending on the layer, so only the mean of many is a prediction. A state's shares are as the DFT code divides it among the atoms, and another division would give other shares.", "zero_of_the_shifts": "The blank only adds HfO₂ to HfO₂, which should shift nothing, yet its vacuum step lies 0.26 ± 0.05 V from that of the stack with no layer, for an unknown cause. So the zero of these shifts is unsure by about that much, and those from the blank were mostly more negative than the measured ones.", "threshold_shift_of_all_cells_V": {"mean": -0.662, "standard_error": 0.083, "cells": 128, "mean_from_the_stack_with_no_layer": -0.397}, "r2SCAN": {"vacuum_step_hafnia_less_silica_eV": -0.816, "slab_gap_eV": 4.529, "highest_filled_state_shares": {"O": 0.95, "Si": 0.0, "Hf": 0.04, "Ba": 0.0, "B": 0.01}, "lowest_empty_state_shares": {"O": 0.4, "Si": 0.01, "Hf": 0.58, "Ba": 0.01, "B": 0.0}, "threshold_shift_V": -1.129, "largest_force_left_eV_per_angstrom": 0.294, "dopants": {"B": {"effective_coordination_number": 2.95, "oxygen_bond_angstrom": 1.373, "share_of_its_oxygens_on_Si": 0.25, "share_of_its_oxygens_on_Hf": 0.62}, "Ba": {"effective_coordination_number": 5.56, "oxygen_bond_angstrom": 2.714, "share_of_its_oxygens_on_Si": 0.25, "share_of_its_oxygens_on_Hf": 0.83}}, "Si_O_Si_bridges": 45, "oxygens_on_one_Si": 6, "O_O_bonds": 0}, "structure_from_the_learned_potentials": {"cell_angstrom": [10.5, 10.5, 29.0], "elements": "O O O O O Si Si O Si Si Si Si O O O O O O Si O O O Si O Si Si O Si Si O O O O O O Si O O O O Si O O O O Si Si Si O O O Si Si Si O O O O O O O Si O O O Si O O Si Si O O Hf Hf O Hf Hf O Hf O O O O O Hf O O O O Hf O O Hf Hf Hf Hf Hf O Hf O O Hf Hf O O O O O O O O Hf O O Hf O Hf O O O O O Hf O O Hf O O O O O Hf O O O O Hf O Hf O O O Hf O Ba O O O B O B O O O B O Ba B B O B O O", "tags": "1110001010101101001111000100110001011100111010110101001111011100011100002121211222111211111221211111222121112222222222212111111221222111211212221111111111111111111", "positions_angstrom": [[7.404, 0.311, 10.218], [1.313, 7.71, 9.857], [8.993, 8.129, 12.39], [3.056, 2.138, 5.349], [9.836, 2.84, 7.642], [6.588, 8.017, 8.599], [10.236, 7.142, 12.751], [6.633, 6.939, 7.395], [2.762, 8.218, 9.357], [5.746, 5.693, 6.907], [5.723, 3.389, 11.422], [9.728, 3.36, 6.088], [9.897, 9.853, 10.367], [0.296, 4.271, 18.185], [7.892, 8.933, 8.444], [2.076, 10.4, 11.258], [4.562, 0.267, 6.516], [6.863, 2.815, 7.582], [6.203, 6.318, 11.247], [10.471, 1.054, 12.256], [6.406, 2.047, 12.081], [6.722, 7.222, 10.007], [1.737, 2.535, 6.183], [1.404, 1.349, 7.259], [3.181, 6.99, 6.762], [0.934, 6.131, 10.113], [0.522, 5.616, 8.591], [4.098, 9.515, 7.383], [7.561, 8.378, 13.115], [2.793, 7.564, 15.081], [2.936, 9.624, 8.535], [5.341, 8.984, 8.272], [10.031, 4.957, 6.213], [7.708, 8.264, 14.73], [1.696, 6.51, 6.361], [0.551, 0.402, 10.902], [3.5, 8.97, 13.088], [3.106, 6.145, 12.987], [3.284, 7.019, 8.397], [5.412, 4.876, 8.268], [3.519, 9.7, 11.621], [0.616, 1.563, 9.757], [4.644, 6.115, 10.923], [1.871, 3.975, 6.951], [4.246, 3.862, 12.062], [6.883, 3.196, 5.987], [3.484, 5.293, 11.656], [10.385, 1.267, 13.832], [3.531, 8.483, 6.26], [1.294, 1.85, 14.529], [0.426, 2.668, 5.227], [2.621, 7.634, 13.475], [5.512, 3.273, 8.382], [0.095, 1.511, 8.214], [10.39, 6.162, 11.394], [6.683, 4.735, 11.444], [2.202, 5.217, 10.661], [9.979, 6.662, 14.284], [6.562, 4.777, 5.858], [4.825, 0.142, 11.414], [7.001, 9.837, 12.614], [8.633, 10.107, 9.319], [9.449, 0.382, 8.117], [4.343, 6.039, 6.182], [8.344, 2.953, 5.38], [6.441, 0.453, 11.567], [5.449, 2.871, 9.916], [3.687, 8.431, 10.646], [0.892, 5.282, 7.053], [4.426, 1.811, 6.14], [4.299, 2.592, 7.563], [5.72, 2.302, 5.292], [7.386, 1.774, 23.343], [9.274, 0.186, 18.29], [2.133, 0.631, 23.762], [0.345, 8.041, 19.531], [3.885, 1.781, 23.342], [2.012, 6.906, 19.649], [9.247, 7.44, 16.041], [2.13, 5.884, 23.77], [0.382, 3.034, 21.764], [9.133, 8.324, 23.712], [7.0, 6.161, 18.989], [3.147, 7.012, 17.326], [3.754, 2.922, 19.579], [5.637, 0.63, 23.766], [2.19, 0.328, 16.194], [7.005, 1.115, 14.801], [2.107, 1.684, 19.857], [7.429, 2.516, 19.753], [3.586, 4.168, 18.002], [0.38, 5.56, 21.956], [3.88, 7.034, 23.34], [2.068, 0.262, 18.311], [9.133, 9.692, 22.234], [9.038, 5.365, 18.418], [7.585, 8.15, 19.6], [8.455, 0.442, 16.476], [0.373, 2.821, 19.634], [9.219, 6.846, 19.863], [9.13, 5.882, 23.773], [0.382, 1.777, 23.343], [5.634, 9.695, 22.237], [0.381, 1.464, 18.013], [5.632, 5.886, 23.77], [1.17, 7.93, 12.841], [8.189, 8.523, 17.726], [5.46, 1.798, 19.897], [7.385, 0.309, 21.945], [5.632, 3.073, 23.717], [9.134, 3.069, 23.726], [2.132, 9.698, 22.234], [2.129, 8.326, 23.706], [0.382, 8.286, 21.753], [7.383, 7.031, 23.342], [0.382, 0.312, 21.948], [9.132, 4.441, 22.251], [7.392, 3.032, 21.764], [5.629, 8.327, 23.712], [0.428, 9.413, 18.055], [3.883, 8.286, 21.754], [2.097, 4.231, 20.106], [2.038, 5.399, 18.222], [2.083, 9.45, 20.067], [2.099, 5.401, 16.044], [5.418, 0.448, 18.271], [8.202, 5.989, 16.601], [7.387, 8.281, 21.756], [3.882, 5.559, 21.957], [3.876, 9.511, 18.158], [3.886, 0.312, 21.95], [5.633, 4.447, 22.248], [2.134, 3.072, 23.718], [5.993, 2.32, 17.114], [9.052, 4.126, 20.131], [9.255, 1.61, 19.897], [0.381, 7.033, 23.34], [0.018, 6.797, 17.658], [3.719, 8.142, 19.616], [9.131, 0.626, 23.764], [9.169, 9.411, 20.076], [7.384, 5.558, 21.956], [2.13, 4.445, 22.246], [3.884, 3.034, 21.76], [5.667, 7.647, 16.37], [7.697, 3.225, 15.656], [5.721, 4.366, 20.029], [9.075, 2.136, 14.1], [1.297, 0.614, 15.277], [3.705, 1.545, 17.988], [5.819, 5.63, 19.464], [7.347, 0.64, 18.845], [6.533, 7.175, 12.598], [6.136, 10.158, 16.494], [7.116, 3.024, 16.902], [4.767, 6.469, 19.392], [3.583, 2.924, 15.755], [7.929, 2.147, 14.847], [2.631, 6.638, 16.103], [0.185, 10.413, 14.768], [7.201, 0.341, 15.94], [7.8, 3.563, 17.99], [5.714, 9.156, 19.896]]}, "structure_after_r2SCAN": {"cell_angstrom": [10.5, 10.5, 29.0], "elements": "O O O O O Si Si O Si Si Si Si O O O O O O Si O O O Si O Si Si O Si Si O O O O O O Si O O O O Si O O O O Si Si Si O O O Si Si Si O O O O O O O Si O O O Si O O Si Si O O Hf Hf O Hf Hf O Hf O O O O O Hf O O O O Hf O O Hf Hf Hf Hf Hf O Hf O O Hf Hf O O O O O O O O Hf O O Hf O Hf O O O O O Hf O O Hf O O O O O Hf O O O O Hf O Hf O O O Hf O Ba O O O B O B O O O B O Ba B B O B O O", "tags": "1110001010101101001111000100110001011100111010110101001111011100011100002121211222111211111221211111222121112222222222212111111221222111211212221111111111111111111", "positions_angstrom": [[7.319, 0.387, 10.096], [1.279, 7.711, 9.828], [8.925, 8.046, 12.213], [3.056, 2.138, 5.349], [9.836, 2.84, 7.642], [6.588, 8.017, 8.599], [10.179, 7.124, 12.68], [6.633, 6.939, 7.395], [2.735, 8.216, 9.35], [5.746, 5.693, 6.907], [5.68, 3.386, 11.393], [9.728, 3.36, 6.088], [9.826, 9.912, 10.39], [-0.364, 3.811, 17.686], [7.892, 8.933, 8.444], [1.973, 10.423, 11.338], [4.562, 0.267, 6.516], [6.863, 2.815, 7.582], [6.171, 6.281, 11.178], [10.319, 1.291, 12.127], [6.34, 2.03, 12.012], [6.741, 7.206, 9.986], [1.737, 2.535, 6.183], [1.404, 1.349, 7.259], [3.181, 6.99, 6.762], [0.914, 6.13, 10.102], [0.522, 5.616, 8.591], [4.098, 9.515, 7.383], [7.514, 8.349, 12.939], [2.689, 7.428, 15.062], [2.936, 9.624, 8.535], [5.341, 8.984, 8.272], [10.031, 4.957, 6.213], [7.6, 8.284, 14.538], [1.696, 6.51, 6.361], [0.48, 0.468, 10.908], [3.424, 8.984, 13.118], [3.168, 6.193, 12.93], [3.284, 7.019, 8.397], [5.412, 4.876, 8.268], [3.429, 9.708, 11.647], [0.649, 1.574, 9.727], [4.624, 6.085, 10.8], [1.871, 3.975, 6.951], [4.216, 3.877, 12.038], [6.883, 3.196, 5.987], [3.478, 5.312, 11.604], [9.796, 1.182, 13.633], [3.531, 8.483, 6.26], [0.532, 1.651, 14.637], [0.426, 2.668, 5.227], [2.555, 7.628, 13.464], [5.512, 3.273, 8.382], [0.095, 1.511, 8.214], [10.362, 6.112, 11.356], [6.66, 4.711, 11.392], [2.182, 5.222, 10.645], [9.89, 6.702, 14.208], [6.562, 4.777, 5.858], [4.727, 0.153, 11.378], [6.982, 9.774, 12.365], [8.592, 10.137, 9.302], [9.449, 0.382, 8.117], [4.343, 6.039, 6.182], [8.344, 2.953, 5.38], [6.352, 0.452, 11.452], [5.391, 2.86, 9.899], [3.604, 8.433, 10.675], [0.892, 5.282, 7.053], [4.426, 1.811, 6.14], [4.299, 2.592, 7.563], [5.72, 2.302, 5.292], [6.63, 1.42, 22.878], [8.461, -0.207, 17.917], [1.377, 0.276, 23.297], [-0.356, 7.635, 19.149], [3.13, 1.427, 22.877], [1.374, 6.507, 19.324], [9.01, 7.442, 15.911], [1.374, 5.53, 23.305], [-0.373, 2.68, 21.299], [8.377, 7.97, 23.246], [6.351, 5.717, 18.266], [2.876, 6.585, 17.267], [2.983, 2.487, 19.151], [4.882, 0.276, 23.3], [1.452, -0.282, 15.796], [6.295, 0.841, 14.406], [1.358, 1.272, 19.43], [6.667, 2.225, 19.264], [2.898, 3.796, 17.645], [-0.375, 5.205, 21.49], [3.125, 6.68, 22.875], [1.35, -0.162, 17.868], [8.378, 9.338, 21.768], [8.413, 4.976, 17.895], [6.78, 7.672, 19.188], [7.76, 0.202, 16.074], [-0.379, 2.401, 19.183], [8.476, 6.452, 19.382], [8.375, 5.528, 23.308], [-0.373, 1.423, 22.878], [4.879, 9.341, 21.772], [-0.363, 0.97, 17.621], [4.877, 5.532, 23.304], [1.13, 7.884, 12.767], [7.436, 8.253, 17.379], [4.705, 1.456, 19.438], [6.63, -0.045, 21.48], [4.877, 2.718, 23.252], [8.378, 2.715, 23.26], [1.376, 9.344, 21.769], [1.374, 7.971, 23.241], [-0.374, 7.931, 21.288], [6.628, 6.677, 22.877], [-0.374, -0.042, 21.482], [8.377, 4.087, 21.785], [6.637, 2.678, 21.299], [4.874, 7.972, 23.247], [-0.44, 8.851, 17.435], [3.128, 7.932, 21.289], [1.328, 3.838, 19.66], [1.33, 5.025, 17.882], [1.288, 9.045, 19.559], [1.731, 5.274, 15.732], [4.679, 0.054, 17.852], [7.884, 5.897, 16.137], [6.632, 7.927, 21.29], [3.126, 5.204, 21.492], [3.129, 9.155, 17.752], [3.131, -0.042, 21.484], [4.877, 4.092, 21.782], [1.379, 2.717, 23.252], [5.256, 2.064, 16.697], [8.329, 3.771, 19.645], [8.484, 1.252, 19.484], [-0.374, 6.679, 22.874], [-0.426, 6.337, 17.418], [3.076, 7.722, 19.135], [8.376, 0.271, 23.298], [8.403, 8.997, 19.636], [6.629, 5.204, 21.491], [1.374, 4.09, 21.781], [3.129, 2.68, 21.295], [5.518, 7.232, 15.726], [6.83, 3.033, 15.124], [5.117, 4.022, 19.539], [8.389, 1.896, 13.763], [0.573, 0.256, 15.009], [2.932, 1.153, 17.517], [5.306, 5.299, 19.071], [6.595, 0.382, 18.368], [6.442, 7.137, 12.534], [5.463, 9.841, 16.066], [6.368, 2.756, 16.426], [4.559, 6.366, 19.475], [2.982, 2.66, 15.402], [7.174, 1.908, 14.41], [2.394, 6.413, 15.981], [-0.47, 10.161, 14.264], [6.514, 0.059, 15.542], [7.166, 3.222, 17.458], [5.008, 8.957, 19.437]]}, "run_times": ["melt and quench of 2 cells with the learned potential PET-MAD, 64 runs (163 atoms): 2,264 to 5,945 s each on 4 vCPUs (AMD EPYC, Intel Xeon).", "r²SCAN relaxation, 128 runs (163 atoms): 100 to 1,123 s each on 16 vCPUs (AMD EPYC, Intel Xeon).", "HSE06 single point, 4 runs (163 atoms): 363 to 443 s each on 16 vCPUs (AMD EPYC)."]}